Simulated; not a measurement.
{"molecule": "YHEt2", "what": "The cross section and rate for the ionisation of diethylhydridoyttrium by electrons, with its polarisability, in the gas", "formula": "C4H11Y", "ligands": {"Et": "ethyl"}, "about": "Each species is calculated as one molecule in vacuum, in its lowest form found. Molecules are chosen to fill series, and some have never been made.", "note": "YHEt2 has 2 further Y–C contacts at a bonding distance (2.70 Å) and 2 further Y–H contacts at a bonding distance (2.35, 2.36 Å).", "series": ["The ions of MHEt2, in the gas", "The ions of YEt2X, in the gas", "The ions of YHX2, in the gas", "The ions of YH₃₋ₙEtₙ, in the gas"], "method": {"structure": "The lowest form found of the neutral, a singlet, from starts that the learned potential OrbMol-v2 proposed. It was relaxed in ωB97X-D3(BJ), in PySCF.", "cross_section": "The binary-encounter-Bethe (BEB) model of Kim and Rudd (Phys. Rev. A 50, 3954), a formula with no fitted constant, on the binding and kinetic energies of Hartree–Fock orbitals from PySCF 2.15.1. Those are in def2-TZVP. The level with the largest share (72%) of the orbital that ωB97X-D3(BJ)'s ion lacks is moved to ωB97M-V's vertical ionisation energy, as is any that lies above that, and the others keep Hartree–Fock's energies, which are often too deep. The rates depend strongly on those levels, so they're rougher than the peak. It's the total over all the ions that a collision gives, but leaves out excitation followed by autoionisation. Orbitals of like energies are listed together. Atoms beyond Ne have that basis uncontracted, and SBKJC core potentials, after Huo and Kim (Chem. Phys. Lett. 319, 576). Ionisation from those cores is left out.", "on_G₀W₀'s_levels": "The same sum, on ωB97X-D3(BJ)'s orbitals in that basis, with their binding energies from PySCF's G₀W₀ (density-fitted, by analytic continuation), and with no level moved. Each estimates a band of the photoelectron spectrum, without spin–orbit coupling, though beyond about 20 eV a real band often breaks up into satellites. Levels that DFT puts deeper than 40 eV only keep DFT's energies, and are marked so. A level's make-up is Löwdin's, in the free atoms' orbitals.", "dipole_and_polarisability": "ωB97M-V without its VV10 term, in PySCF, with all electrons in x2c-TZVPPall and diffuse functions. The polarisability is the electronic part alone, from the dipole in small static fields."}, "checks_against_measurements": ["On 1 measured peak cross section of a transition metal's compound, BEB on Hartree–Fock's levels is off by 0.30 Å² (2.0%), but that is too few to judge. BEB on G₀W₀'s levels is off by 9.7%.", "The rates, and the cross sections away from the peak, aren't checked.", "On 23 measured first photoelectron bands of transition metals' compounds (mostly closed shells), G₀W₀ is off by a mean of 0.25 eV (2.6%) and at most 0.7 eV, which passes the limit of 5% that was set beforehand. Their deeper levels aren't checked.", "On 16 measured polarisabilities (of hydrides, halides, three metallocenes and OsO4), ωB97M-V is off by a mean of 0.31 Å³ (3.6%), which passes the limit of 6% that was set beforehand, as do its trends. It had no case like this one, so this counts as unchecked."], "vertical_ionisation_energy_eV": {"ωB97M-V": 8.19, "PBE0-D3(BJ)": 7.85, "r²SCAN-D4": 7.68, "B2GP-PLYP-D3(BJ)": 8.0, "CCSD(T)": 8.17}, "Hartree–Fock_orbitals_[binding_eV,kinetic_eV,electrons]": [[8.9, 31.1, 2, "moved to the ionisation energy"], [9.0, 27.3, 2], [9.8, 16.1, 2], [13.2, 27.1, 4], [14.0, 30.9, 4], [15.8, 26.4, 2], [16.3, 24.5, 4], [16.6, 23.7, 2], [22.2, 32.9, 4], [27.5, 34.8, 4], [35.1, 35.7, 6], [60.2, 24.3, 2], [305.1, 435.9, 8]], "BEB_cross_section_Å²": {"10 eV": 0.635, "12 eV": 1.84, "15 eV": 3.76, "20 eV": 7.43, "30 eV": 12.4, "50 eV": 16.1, "70 eV": 16.7, "100 eV": 16.0, "200 eV": 12.4, "500 eV": 7.17, "1000 eV": 4.32}, "its_peak": {"eV": 68, "Å²": 16.7}, "BEB_rate_coefficient_for_Maxwellian_electrons_m³_per_s": {"kT = 2 eV": {"value": 8.9e-16, "with_the_methods'_highest_and_lowest_ionisation_energies": [8.9e-16, 1.1e-15]}, "kT = 3 eV": {"value": 5.6e-15, "with_the_methods'_highest_and_lowest_ionisation_energies": [5.6e-15, 6.2e-15]}, "kT = 5 eV": {"value": 2.9e-14, "with_the_methods'_highest_and_lowest_ionisation_energies": [2.9e-14, 3.1e-14]}, "kT = 10 eV": {"value": 1.3e-13, "with_the_methods'_highest_and_lowest_ionisation_energies": [1.3e-13, 1.4e-13]}}, "on_G₀W₀'s_levels": {"G₀W₀_levels_[binding_eV,kinetic_eV,electrons,make-up]": [[8.2, 31.9, 2, "67% C 2p"], [8.3, 27.8, 2, "55% C 2p, 22% H 1s"], [9.1, 16.8, 2, "54% H 1s"], [12.5, 27.7, 4, "52% C 2p, 46% H 1s"], [13.1, 31.6, 4, "72% C 2p, 24% H 1s"], [14.8, 27.1, 2, "62% C 2p, 31% H 1s"], [15.3, 25.0, 4, "62% C 2p, 32% H 1s"], [15.6, 24.1, 2, "61% C 2p, 32% H 1s"], [19.7, 33.8, 4, "38% C 2s, 35% H 1s"], [24.0, 35.5, 4, "57% C 2s, 30% H 1s"], [31.7, 35.6, 6, "96% Y 4p"], [53.2, 24.5, 2, "96% Y 4s", "DFT's"], [279.2, 435.5, 8, "99% C 1s", "DFT's"]], "BEB_cross_section_Å²": {"10 eV": 0.962, "12 eV": 2.28, "15 eV": 4.58, "20 eV": 8.76, "30 eV": 14.2, "50 eV": 18.1, "70 eV": 18.6, "100 eV": 17.7, "200 eV": 13.6, "500 eV": 7.8, "1000 eV": 4.68}, "its_peak": {"eV": 66, "Å²": 18.6}, "BEB_rate_coefficient_for_Maxwellian_electrons_m³_per_s": {"kT = 2 eV": 1.1e-15, "kT = 3 eV": 6.9e-15, "kT = 5 eV": 3.5e-14, "kT = 10 eV": 1.5e-13}, "agreement": "Its first level, at 8.22 eV, is within 1% of ωB97M-V's vertical ionisation energy without its spin–orbit shift. Its peak is 11% above that on Hartree–Fock's levels, and its rate at kT = 3 eV is 24% above theirs."}, "in_ωB97M-V": {"dipole_moment_D": 3.02, "mean_polarisability_Å³": 14.7}, "atoms_in_ωB97X-D3(BJ)_Å": "Y 0.000 0.000 0.000; H -1.807 0.760 -0.505; C 0.115 -1.165 2.438; C 0.111 -2.004 1.156; H 0.499 -0.104 2.299; H -0.897 -1.035 2.858; H 0.767 -1.523 3.252; H -0.709 -2.738 1.167; H 1.065 -2.546 1.032; C 2.072 1.725 -0.214; C 1.871 0.595 -1.228; H 1.604 1.526 0.804; H 3.114 1.945 0.071; H 1.612 2.672 -0.544; H 2.698 -0.136 -1.178; H 1.817 0.990 -2.254", "run_times": ["ωB97X-D3(BJ) relaxations of a neutral species, with its vibrations, and its single points in four functionals and with spin–orbit coupling, and its ions at that structure, its Hartree–Fock orbitals and its dipole in small fields, in PySCF (16 atoms): 446 s on 8 vCPUs (AMD EPYC).", "ωB97X-D3(BJ) single points of a neutral and its cation, with the neutral's Hartree–Fock orbitals and G0W0 levels, in PySCF (16 atoms): 77 s on 4 vCPUs (AMD EPYC)."]}